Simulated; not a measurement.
{"formula": "Y6InSe3", "space_group": "P2_1/m", "property": "Bader charges", "method": {"name": "r²SCAN+rVV10, with Bader's analysis of the density", "program": "our DFT code", "known_error": "In our tests on over 100 crystals, our DFT code's and VASP's mean charges of an element differed by 0.01 e in the median, and by about 0.3 e at most, in perchlorates, where our DFT code's match a calculation with all the electrons."}, "notes": ["Sites are numbered by element in the order of the structure's list, and are given only where an element's atoms differ by 0.05 e or more.", "A Bader charge is not an oxidation state: in a salt it's usually smaller, and in an alloy it also counts how the atoms share the space.", "Our own script averages the atoms' charges, and gives any maximum of the density on a bond between two like atoms of a non-metal or metalloid to those atoms.", "Electrons between the atoms, as in an electride, count as an atom's unless the density has a maximum there.", "The remaining notes are on the crystal's structure and ground state.", "r²SCAN+rVV10 can give a metal moments that are too large, or that the real one lacks, and can choose the wrong order."], "values": {"mean_charges_e": {"Y": 1.25, "In": -2.21, "Se": -1.76}, "charges_of_unlike_sites_e": {"Y1": 1.05, "Y2": 1.34, "Y3": 1.31, "Y4": 1.34, "Y5": 1.11, "Y6": 1.36}, "mean_basin_volumes_Å3": {"Y": 21.6, "In": 42.2, "Se": 32.2}}, "structure": {"cell": {"a": 11.841, "b": 3.948, "c": 12.053, "beta": 107.47}, "sites": [["Y", "2e", 0.0016, 0.25, 0.3582], ["Y", "2e", 0.1171, 0.25, 0.9261], ["Y", "2e", 0.3678, 0.25, 0.5289], ["Y", "2e", 0.5808, 0.25, 0.9056], ["Y", "2e", 0.7018, 0.25, 0.2505], ["Y", "2e", 0.7753, 0.25, 0.737], ["In", "2e", 0.4487, 0.25, 0.3039], ["Se", "2e", 0.0619, 0.25, 0.1452], ["Se", "2e", 0.352, 0.25, 0.9231], ["Se", "2e", 0.8317, 0.25, 0.507]], "relaxed_in": "r²SCAN+rVV10", "starting_structure": "a calculated one from the Alexandria database"}, "ground_state": {"method": "r²SCAN+rVV10", "program": "our DFT code", "energy_above_hull_meV_per_atom": 82, "magnetic_order": "antiferromagnetic"}, "run_times": {"this_property": ["Our DFT code, r²SCAN+rVV10 single point with Bader charges (40 atoms, 84 k-points, spin-polarised): 11 min on 16 vCPUs (Intel Xeon)."]}}